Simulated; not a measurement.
{"reaction": "VHCl3 → VCl3 + H", "what": "Loss of H from trichlorohydridovanadium as a radical, in the gas", "about": "Each species is calculated as one uncharged molecule in vacuum, in its lowest form found, whatever its form in a real solid, liquid or vapour. Molecules are chosen to fill series, and some have never been made.", "series": ["Loss of H from MHCl3 as a radical, in the gas", "Loss of X from VCl3X as a radical, in the gas"], "method": {"program": "The DFT code, in Gaussian basis sets, with all electrons and scalar relativity (X2C).", "structures": "Shapes, conformers and spins were searched with the learned potential OrbMol-v2. The lowest few of each spin were then relaxed in PBE0-D3(BJ), which also gave the harmonic vibrations. That used x2c-TZVPPall on C and H, and the energies' basis on other atoms.", "energies": "Single points on those structures, each with a search for lower electronic states, in x2c-TZVPPall (quadruple zeta from K on) with added diffuse functions, and with no counterpoise correction. Open shells are unrestricted, and so is a singlet where that lowers it. Each species has the spin that is lowest in ωB97M-V, which is the main method. ωB97M(2) is a double hybrid. Its second-order term can fail badly for a partly filled d shell, above all in the first row.", "CCSD(T)": "On restricted Hartree–Fock orbitals, in x2c-TZVPPall, plus MP2's change on going to x2c-QZVPPall with added diffuse functions. Hf to Hg instead have cc-pwCVTZ-PP and cc-pwCVQZ-PP, with core potentials. The valence is correlated, with any shells just under it, and the rest is frozen. It isn't extrapolated to a complete basis. Where CCSD(T)'s reference wasn't Hartree–Fock's lowest determinant, both runs of MP2 kept that reference, by maximum overlap. ", "thermal_terms": "An ideal gas at 1 bar, of rigid rotors with PBE0-D3(BJ)'s unscaled harmonic vibrations. The entropy of modes under about 100 cm⁻¹ is damped by Grimme's formula. Only one conformer counts, so entropies and free energies of floppy molecules are rough. All the methods share these terms, and the spin–orbit shift.", "charges_and_bond_orders": "Intrinsic charges and spin populations come from the DFT code's own form of intrinsic atomic orbitals, and bond orders are Wiberg–Mayer indices in similar orbitals.", "spin_orbit_coupling": "Only degenerate radicals' first-order lowering is counted, from their PBE0 orbitals, or for a free atom from the DFT code's built-in PBE atom."}, "check_against_measurements": "This reaction counts as unchecked, as the check had too few cases like it. On 30 measured transition metals' bond enthalpies (nearly all to F, Cl or methyl, and none of them to Zr or Hf), ωB97M-V is off by a mean of 18 kJ/mol (4.8%), and passes the marks that were set beforehand.", "check_of_the_search": "Of 139 random reactions that were searched again, with 2.5 times the effort and other random starts, 0 of 263 species and 2 of 32 saddles came out over 4 kJ/mol lower. The largest fall in a barrier was 41 kJ/mol (13%). The reaction enthalpies moved by a mean of 0.1 kJ/mol (0.04%). That leaves out 1 whose repeat hadn't ended.", "doubts": ["Some of these results are doubtful; see the notes after them."], "products_less_reactants": {"enthalpy_at_298_K_kJ_per_mol": {"ωB97M-V": 164.3, "PBE0-D3(BJ)": 162.3, "r²SCAN-D4": 194.5, "ωB97M(2)": 186.9, "CCSD(T)": 186.0}, "agreement": "The 5 values agree on its sign. They span 32 kJ/mol, or 20% of ωB97M-V's.", "its_parts_kJ_per_mol": {"ωB97M-V electronic energy": 176.8, "spin–orbit shift": -0.2, "PBE0-D3(BJ) zero-point energy": -17.3, "heating to 298 K": 5.0}, "PBE0-D3(BJ)_entropy_at_298_K_J_per_mol_K": 105, "ωB97M-V_Gibbs_energy_at_1_bar_kJ_per_mol": {"298 K": 133, "500 K": 111, "700 K": 89}, "D3(BJ)_dispersion's_part_of_PBE0's_value_kJ_per_mol": 2.9}, "the_broken_bond_in_PBE0-D3(BJ)": {"ligand": "H", "distances_Å": {"V–H": 1.588}, "bond_order": 0.88, "relaxed_force_constant_N_per_m": 211, "ligand's_intrinsic_charge_e": -0.15, "ligand's_Bader_charge_e": -0.26, "electronic_energy_to_part_the_unrelaxed_fragments_kJ_per_mol": 183, "their_relaxation_afterwards_kJ_per_mol": {"the rest": -9, "the ligand": 0}}, "ceilings_on_the_rate": {"method": "A rough ceiling, as no path was searched: the equilibrium constant, times the rate at which the two products would rejoin if every collision of hard spheres 5 Å across did so, and at most kT/h. A barrier to rejoining, a change of spin or the need to line up makes the real rate lower, perhaps by powers of ten. It's the forward rate alone, in the high-pressure limit, so a small molecule at a reactor's pressure can be far slower, and a surface far faster. The rates aren't checked against measurements, and an error of 10 kJ/mol changes one 8-fold at 300 °C. The methods share their entropies, whose error can be tenfold too, and isn't in the spread.", "200 °C": {"log10_of_the_rate_per_s": {"ωB97M-V": -2.0, "PBE0-D3(BJ)": -1.8, "r²SCAN-D4": -5.4, "ωB97M(2)": -4.5, "CCSD(T)": -4.4}, "spread_across_methods_in_powers_of_ten": 3.6, "in_ωB97M-V": {"set_by": "the products' parting", "ΔH_kJ_per_mol": 166, "log10_of_the_prefactor_of_exp(−ΔH/RT)_per_s": 16.3}}, "300 °C": {"log10_of_the_rate_per_s": {"ωB97M-V": 1.1, "PBE0-D3(BJ)": 1.3, "r²SCAN-D4": -1.6, "ωB97M(2)": -0.9, "CCSD(T)": -0.9}, "spread_across_methods_in_powers_of_ten": 2.9, "in_ωB97M-V": {"set_by": "the products' parting", "ΔH_kJ_per_mol": 166, "log10_of_the_prefactor_of_exp(−ΔH/RT)_per_s": 16.3}}, "400 °C": {"log10_of_the_rate_per_s": {"ωB97M-V": 3.3, "PBE0-D3(BJ)": 3.5, "r²SCAN-D4": 1.0, "ωB97M(2)": 1.6, "CCSD(T)": 1.7}, "spread_across_methods_in_powers_of_ten": 2.5, "in_ωB97M-V": {"set_by": "the products' parting", "ΔH_kJ_per_mol": 167, "log10_of_the_prefactor_of_exp(−ΔH/RT)_per_s": 16.3}}}, "species": [{"species": "VHCl3", "name": "trichlorohydridovanadium", "formula": "HCl3V", "spin": "doublet", "⟨S²⟩_in_ωB97M-V": 0.762, "starts_relaxed": {"by the learned potential": 16, "by DFT, until clearly higher": 5}, "in_PBE0-D3(BJ)": {"bonds_to_the_centre": [{"ligand": "H", "count": 1, "distances_Å": {"V–H": 1.588}, "bond_order": 0.88, "relaxed_force_constant_N_per_m": 211, "ligand's_intrinsic_charge_e": -0.15}, {"ligand": "Cl", "count": 2, "distances_Å": {"V–Cl": 2.13}, "bond_order": 1.01, "relaxed_force_constant_N_per_m": 168, "ligand's_intrinsic_charge_e": -0.33}, {"ligand": "Cl", "count": 1, "distances_Å": {"V–Cl": 2.11}, "bond_order": 1.06, "relaxed_force_constant_N_per_m": 288, "ligand's_intrinsic_charge_e": -0.29}], "angles_degrees": {"Cl–V–Cl": [111, 121], "Cl–V–H": [97, 101]}, "centre's_charge_e": {"intrinsic": 1.11, "Bader": 1.77}, "centre's_intrinsic_spin_population": 1.09, "dipole_moment_D": 0.69, "highest_filled_level_eV": -8.0, "orbital_gap_eV": 3.69, "zero_point_energy_kJ_per_mol": 27.1, "entropy_at_298_K_J_per_mol_K": 352, "strongest_harmonic_infrared_bands_[cm⁻¹,km/mol]": [[350, 60], [487, 53], [506, 191], [587, 106], [1924, 52]], "atoms_Å": "V 0.000 0.000 0.000; H 0.802 -1.098 -0.821; Cl 1.111 1.752 -0.484; Cl 0.200 -0.916 1.891; Cl -1.866 -0.018 -1.026"}}, {"species": "VCl3", "name": "vanadium trichloride", "formula": "Cl3V", "spin": "triplet", "⟨S²⟩_in_ωB97M-V": 2.016, "spins_tried": ["singlet", "triplet"], "electronic_energies_of_other_low_spins_over_this_one_kJ_per_mol": {"broken-symmetry singlet (a mixture of spins, with ⟨S²⟩ = 0.93 in ωB97M-V)": {"ωB97M-V": 37.4, "PBE0-D3(BJ)": 37.2, "r²SCAN-D4": 33.5, "ωB97M(2)": 37.1}}, "starts_relaxed": {"by the learned potential": 22, "by DFT, until clearly higher": 10}, "in_PBE0-D3(BJ)": {"bonds_to_the_centre": [{"ligand": "Cl", "count": 1, "distances_Å": {"V–Cl": 2.143}, "bond_order": 0.99, "relaxed_force_constant_N_per_m": 260, "ligand's_intrinsic_charge_e": -0.38}, {"ligand": "Cl", "count": 2, "distances_Å": {"V–Cl": 2.154}, "bond_order": 0.94, "relaxed_force_constant_N_per_m": 244, "ligand's_intrinsic_charge_e": -0.4}], "angles_degrees": {"Cl–V–Cl": [114, 123]}, "centre's_charge_e": {"intrinsic": 1.19, "Bader": 1.69}, "centre's_intrinsic_spin_population": 2.1, "dipole_moment_D": 0.61, "highest_filled_level_eV": -7.94, "orbital_gap_eV": 3.92, "zero_point_energy_kJ_per_mol": 9.8, "entropy_at_298_K_J_per_mol_K": 342, "strongest_harmonic_infrared_bands_[cm⁻¹,km/mol]": [[457, 253], [515, 155]], "atoms_Å": "V 0.000 0.000 0.000; Cl -0.416 1.037 -1.829; Cl -1.446 -0.212 1.583; Cl 1.902 -0.922 0.418"}}, {"species": "H", "name": "hydrogen atom", "formula": "H", "smiles": "[H]", "spin": "doublet", "⟨S²⟩_in_ωB97M-V": 0.75}], "notes_on_the_results": {"doubts": ["The DFT code warned of VCl3 in CCSD(T) (reference not lowest), so that method's value is less sure."]}, "run_times": ["search over shapes, conformers and spins, with the learned potential OrbMol-v2, 2 runs (4 to 5 atoms): 15 to 16 s each on 4 vCPUs (AMD EPYC).", "PBE0-D3(BJ) relaxations and vibrations, in the DFT code, 3 runs (1 to 5 atoms): 4 to 1,504 s each on 4 vCPUs (AMD EPYC, Intel Xeon).", "single points in four functionals, with PBE0's charges and bond orders, in the DFT code, 4 runs (1 to 5 atoms): 7 to 135 s each on 4 vCPUs (AMD EPYC, Intel Xeon).", "CCSD(T) in a triple-zeta basis, and MP2 in a quadruple-zeta one, in the DFT code, 3 runs (4 to 5 atoms): 138 to 309 s each on 8 vCPUs (AMD EPYC).", "CCSD(T) in a triple-zeta basis, and MP2 in a quadruple-zeta one, in the DFT code (1 atoms): 2 s on 4 vCPUs (AMD EPYC).", "PBE0-D3(BJ) single points of the two unrelaxed fragments, in the DFT code (4 atoms): 21 s on 4 vCPUs (AMD EPYC)."]}